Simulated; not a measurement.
{"formula": "Sr2Bi2O2S3", "space_group": "C2/m", "property": "point defect", "of": {"defect": "F on O's site"}, "method": {"name": "HSE06 supercell at one k-point, with the atoms held where r²SCAN left them after a search in PBEsol, and corrected for its size", "program": "VASP 6.6.1, with our DFT code for the band gap and the permittivities, and pydefect 0.10.1 for the correction"}, "notes": ["Charges from +1 to −1 were calculated, in a supercell of 54 atoms whose images lie 10.0 Å apart. There, at one mean-value k-point, away from Γ, VASP relaxed eleven defect structures with PBEsol, and then, with r²SCAN, the best at each charge that the defect held. A relaxation stops, often at its first step in the second functional, once it is predicted to gain under 4 meV more in the first or 8 meV in the second, and that gain is counted. One that runs out of steps may have up to 50 meV left. The size correction (after Kumagai and Oba) uses a static permittivity of 12 to 109 by axis.", "Only the nearest neighbours are listed, so longer bonds may be left out.", "The remaining notes are on the crystal's structure and ground state.", "Without spin–orbit coupling, the gap in r²SCAN of a compound of Pb, Bi or Po can be far wider than the real one, as it is in PbTe and Bi₂Te₃.", "With spin–orbit coupling a gap in r²SCAN is usually too narrow, so it needn't be nearer the real one than the gap without."], "caution": "Some of these results are doubtful; see the notes after them.", "structure": {"cell": {"a": 13.143, "b": 3.981, "c": 9.514, "beta": 124.19}, "sites": [["Sr", "4i", 0.0981, 0, 0.3913], ["Bi", "4i", 0.3079, 0, 0.8642], ["O", "4i", 0.313, 0, 0.6509], ["S", "2a", 0, 0, 0], ["S", "4i", 0.3705, 0, 0.2865]], "relaxed_in": "r²SCAN", "starting_structure": "a calculated one, made by putting other elements into a structure from the Materials Project or the Crystallography Open Database and relaxing it with the learned potential PET-OMat"}, "values": {"host_band_gap_eV": 2.08, "stable_charges": null, "transition_levels": [{"charges": "+1/-1", "above_valence_band_eV": null, "below_conduction_band_eV": null}]}, "ground_state": {"method": "r²SCAN", "program": "our DFT code", "energy_above_hull_meV_per_atom": 0, "magnetic_order": "none"}, "notes_on_the_results": {"notes": ["VASP then ran HSE06 on three of the defect's structures and on the perfect cell, with the atoms held. Those are the states that were stable in r²SCAN or might become so, and the hybrid hasn't tested any other charge. The valence-band top is the perfect cell's highest level, moved by r²SCAN's step from its k-point to the true top, and the gap of 2.1 eV is HSE06's by our DFT code. These values leave out spin–orbit coupling, which narrows the ground state's gap by 0.47 eV.", "As the Fermi level rises through the gap, the defect's charge seems to go from +1 to −1. (+1/−1) isn't settled: at a charge of 0, the study in r²SCAN, with self-interaction taken out, traps its electron, and the hybrid binds it less than that study does, and by under 0.6 eV if at all, on a structure from that study. Whatever that state's energy, the charges +1 and −1 cross 1.72 eV above the valence-band top and 0.36 eV below the conduction-band bottom, so the donor level is at least that deep. The charge of −1 may not be stable at all, since the state at a charge of 0 may lie lower.", "Counting from the valence-band top, the study from r²SCAN's energies, in the same gap, has (+1/0) at 1.56 eV; (0/−1) unsettled at 1.85 eV. That study's energy at a charge of 0 isn't plain r²SCAN's, whose self-interaction tends to spread a carrier. The trapped electron's energy is taken from its orbital, as calculated in the same structure without that carrier.", "At a charge of +1, it has 3 Sr at 2.46 to 2.56 Å and 1 Bi at 2.48 Å, where O had 1 Bi at 2.07 Å and 3 Sr at 2.45 to 2.50 Å. At a charge of −1, it has 3 Sr at 2.35 to 2.44 Å, where O had 1 Bi at 2.07 Å and 3 Sr at 2.45 to 2.50 Å (of which 1 Bi is now 2.99 Å away), and lies 0.4 Å off the site.", "With self-interaction taken out, the study in r²SCAN traps an electron 0.52 eV from the conduction-band bottom, at a charge of 0. Methods can differ by half an eV or more on such a carrier, even on one structure.", "These further numbers aren't settled. A state at a charge of 0 isn't counted, since a carrier is bound less than in r²SCAN with its self-interaction taken out. If it is counted, then by HSE06's own states, at +1, 0 and −1, the metastable (+1/0) lies 0.26 eV below the conduction-band bottom."], "on_the_method": {"known_error": "Twenty donors' levels were 0.13 eV from measured ones on average, but the eight deeper than 0.1 eV were 0.3 off and the worst 1.2."}}, "run_times": {"this_property": ["Our DFT code, r²SCAN single point (9 atoms, 48 k-points): 7 s on 4 vCPUs (AMD EPYC).", "Our DFT code, HSE06 single point with band energies (9 atoms, 54 k-points, bands at 4 k-points): 1.7 min on 16 vCPUs (Intel Xeon).", "Our DFT code, r²SCAN single point with band energies (9 atoms, 108 k-points, bands at 4 k-points): 9 s on 4 vCPUs (Intel Xeon 6975P-C).", "Our DFT code, r²SCAN DFPT Γ-point phonons, permittivity and Born charges with their ground state (9 atoms, 81 k-points, further k-points of its own for the field's response): 54 s on 16 vCPUs (AMD EPYC).", "Our DFT code, r²SCAN DFPT Γ-point phonons with their ground state (9 atoms, 300 k-points): 41 s on 16 vCPUs (AMD EPYC).", "pydefect, finite-size charge corrections, 15 runs: 1 to 3 s each on 4 vCPUs, summing to 29 s.", "Its runs, timed or not, include those on the perfect crystal, and the semilocal search for the defect's structures."]}}